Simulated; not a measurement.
{"material": "amorphous SiO₂/largely crystalline HfO₂ with an oxide layer of 75% Sn and 25% Y", "family": "dipole layers between amorphous silica and largely crystalline hafnia", "design": {"dopant": "Sn", "codopant": "Y", "share": 25}, "added_cations_1e14_per_cm2": {"Sn": 5.44, "Y": 1.81}, "method": "Learned potentials made this structure. NEP89 quenched the two films, and PET-MAD relaxed them, and then, with every mass set to 25 u, melted the middle of the stack at 5000 K, held it at 3200 K for 4.5 ps, cooled it to 1400 K in 9 ps and then to 100 K, and relaxed it. r²SCAN at 500 eV (PAW, Γ point, dipole correction) then relaxed it for up to 12 steps, towards 0.12 eV/Å. Atoms tagged 0 stayed where the potentials put them, and those tagged 2 moved as one body. The undoped stacks' and crystalline oxides' values were calculated beforehand in the DFT code, with the same PAW files. A threshold shift is the vacuum step of a blank, which is the same stack with a layer of HfO₂, less this stack's.", "check_against_measurements": "This method missed its check: for six elements, differences between mean shifts were 0.32 V off, where 0.25 was allowed and predicting no change gives 0.44. That supports a large change's direction, and not its size. The other quantities are unchecked. No measured shift was compared for Sn. Measured with Y alone, in other stacks: −0.14 V for 0.1 nm of its oxide, and −0.22 V for 0.7 nm (Zheng et al., IEEE Transactions on Electron Devices, 2022).", "limits": "There is no silicon channel, gate metal or fixed charge, and the layer was put at the interface by hand. The potentials have no explicit long-range electrostatics. PET-MAD's energies favour large dipoles more than r²SCAN's do, so it probably exaggerates differences between layers. The slab's free faces can set its gap. The melt's height is fixed by an assumed volume for each oxide, which the added thickness mostly repeats.", "note": "This is one small glass. Its step scatters from glass to glass by 0.6 to 1.2 V, depending on the layer, so only the mean of many is a prediction. A state's shares are as the DFT code divides it among the atoms, and another division would give other shares.", "zero_of_the_shifts": "The blank only adds HfO₂ to HfO₂, which should shift nothing, yet its vacuum step lies 0.26 ± 0.05 V from that of the stack with no layer, for an unknown cause. So the zero of these shifts is unsure by about that much, and those from the blank were mostly more negative than the measured ones. This layer's mean shift is negative from the blank and positive from the stack with no layer, so the calculation doesn't show which way it moves a threshold.", "threshold_shift_of_all_cells_V": {"mean": -0.056, "standard_error": 0.067, "cells": 123, "mean_from_the_stack_with_no_layer": 0.187}, "r2SCAN": {"vacuum_step_hafnia_less_silica_eV": -1.891, "slab_gap_eV": 2.695, "highest_filled_state_shares": {"O": 0.95, "Si": 0.02, "Hf": 0.02, "Sn": 0.01, "Y": 0.01}, "lowest_empty_state_shares": {"O": 0.58, "Si": 0.03, "Hf": 0.03, "Sn": 0.36, "Y": 0.01}, "threshold_shift_V": 0.05, "largest_force_left_eV_per_angstrom": 0.105, "dopants": {"Sn": {"effective_coordination_number": 4.89, "oxygen_bond_angstrom": 2.038, "share_of_its_oxygens_on_Si": 0.5, "share_of_its_oxygens_on_Hf": 0.38}, "Y": {"effective_coordination_number": 5.75, "oxygen_bond_angstrom": 2.286, "share_of_its_oxygens_on_Si": 0.33, "share_of_its_oxygens_on_Hf": 0.42}}, "Si_O_Si_bridges": 40, "oxygens_on_one_Si": 16, "O_O_bonds": 0}, "structure_from_the_learned_potentials": {"cell_angstrom": [10.5, 10.5, 30.0], "elements": "O Si O Si O O Si Si O Si O Si O O O O Si O O O O Si Si O O O Si O O O O O Si O O O O Si O O O O Si O O Si Si Si O O O Si O O Si O O O O O O Si Si O O O O O Si Si Si Si O Hf O O Hf O O O Hf Hf O O O Hf O Hf O Hf O O Hf O O O O Hf O O O O O Hf Hf O O Hf Hf O O Hf Hf O Hf O O Hf O O O O O O O O Hf O Hf O Hf O O O O O O Hf O O O Hf Hf Hf O O Sn O Sn O Y O Sn Sn O O O O O O O O O Sn O Y Sn", "tags": "00111000011111000101011110011001010101110110101111110011011000000000001111222222211212111121222212111111212122222222212111122221112212121111211111111111111111111111111", "positions_angstrom": [[10.264, 2.8, 5.726], [2.263, 7.018, 7.271], [4.263, 3.906, 11.035], [5.294, 9.983, 12.833], [3.664, 6.959, 11.212], [3.798, 2.827, 8.516], [10.419, 5.594, 7.766], [8.931, 3.667, 6.235], [3.517, 6.931, 6.268], [4.639, 7.223, 12.452], [5.808, 1.929, 9.945], [4.352, 2.601, 10.02], [2.756, 5.557, 18.498], [3.358, 1.738, 11.057], [2.628, 7.058, 8.851], [5.298, 7.05, 8.091], [6.586, 6.3, 8.684], [1.512, 8.879, 17.147], [7.691, 7.498, 8.749], [8.649, 6.594, 10.961], [1.378, 5.684, 7.087], [9.026, 1.238, 11.143], [4.251, 7.924, 16.332], [9.156, 2.561, 10.218], [10.463, 0.434, 11.073], [4.754, 1.205, 6.574], [3.985, 2.627, 6.911], [7.842, 0.373, 10.399], [4.306, 8.688, 13.054], [5.816, 10.239, 8.545], [1.142, 0.468, 6.356], [4.643, 0.804, 13.493], [9.658, 3.0, 8.796], [3.584, 3.265, 13.64], [2.437, 2.69, 6.363], [9.918, 4.606, 12.398], [10.167, 6.987, 8.543], [7.198, 6.054, 11.464], [1.603, 5.662, 13.532], [6.652, 9.603, 13.678], [7.506, 3.908, 5.449], [1.609, 8.639, 10.859], [6.272, 0.367, 10.002], [3.308, 9.922, 7.666], [8.653, 1.802, 12.61], [5.055, 7.336, 6.504], [0.469, 9.628, 10.232], [9.044, 7.446, 9.63], [6.431, 5.581, 10.115], [5.529, 10.109, 11.232], [9.564, 8.846, 10.137], [0.932, 5.003, 12.184], [1.452, 8.335, 6.762], [1.031, 9.946, 8.763], [2.26, 7.193, 10.442], [1.708, 3.604, 11.888], [5.306, 8.948, 6.28], [1.216, 6.051, 10.961], [6.228, 7.219, 12.083], [5.923, 6.235, 5.639], [10.247, 4.506, 8.948], [1.723, 9.815, 7.341], [6.281, 4.722, 6.21], [6.855, 5.044, 7.699], [4.933, 3.802, 6.282], [8.547, 2.899, 7.618], [9.44, 5.187, 6.545], [0.447, 2.175, 8.211], [0.943, 2.064, 6.642], [4.836, 10.209, 7.239], [3.202, 3.074, 12.019], [0.182, 1.399, 15.425], [4.152, 7.917, 17.922], [0.532, 9.187, 19.071], [0.639, 6.366, 24.488], [0.634, 8.807, 24.55], [9.388, 2.419, 24.127], [2.385, 6.415, 22.529], [4.134, 6.364, 24.486], [2.386, 1.167, 22.545], [2.385, 7.661, 24.118], [4.333, 3.538, 18.036], [4.462, 4.41, 15.946], [9.385, 9.14, 22.736], [9.365, 10.466, 18.767], [5.888, 2.419, 24.127], [4.088, 0.247, 20.908], [5.992, 1.153, 20.405], [5.795, 10.03, 19.14], [2.528, 6.263, 20.397], [5.882, 6.419, 22.528], [7.581, 9.422, 17.14], [0.638, 5.002, 23.011], [2.386, 3.885, 22.73], [7.636, 8.807, 24.551], [0.636, 3.564, 24.546], [7.625, 10.435, 20.842], [9.386, 7.663, 24.12], [7.57, 2.462, 20.677], [4.156, 9.52, 15.928], [0.657, 5.543, 20.818], [5.729, 4.885, 18.762], [7.728, 3.546, 16.914], [9.43, 6.337, 20.115], [4.136, 10.254, 23.027], [0.617, 10.456, 20.808], [9.388, 6.415, 22.532], [2.402, 0.33, 16.584], [7.637, 10.255, 23.03], [5.887, 3.89, 22.732], [7.637, 1.122, 24.504], [2.386, 2.417, 24.128], [0.636, 10.254, 23.028], [9.39, 3.885, 22.728], [7.639, 5.001, 23.009], [0.639, 1.12, 24.504], [4.134, 8.806, 24.548], [9.437, 1.421, 20.371], [4.137, 1.12, 24.503], [5.909, 2.341, 18.696], [4.101, 5.095, 20.941], [0.75, 1.444, 16.993], [9.028, 5.177, 18.454], [5.887, 9.144, 22.74], [7.64, 3.564, 24.542], [5.886, 1.171, 22.545], [5.885, 7.662, 24.118], [5.733, 7.518, 15.759], [7.709, 9.159, 19.158], [9.394, 8.332, 20.143], [4.136, 5.001, 23.011], [2.385, 9.14, 22.736], [7.685, 5.181, 20.78], [9.387, 1.166, 22.546], [7.117, 7.33, 19.423], [7.634, 6.367, 24.482], [4.419, 7.617, 20.593], [2.18, 1.449, 20.441], [0.573, 2.522, 20.556], [6.598, 3.259, 14.333], [4.135, 3.562, 24.544], [7.554, 3.76, 19.04], [3.923, 9.168, 19.48], [5.813, 6.171, 20.377], [2.096, 8.206, 19.963], [7.26, 4.961, 12.637], [1.632, 6.756, 17.282], [9.363, 0.511, 15.386], [8.609, 3.601, 13.472], [0.894, 5.189, 16.291], [6.399, 5.381, 14.817], [8.588, 5.2, 14.918], [5.033, 2.154, 14.884], [6.351, 9.544, 15.603], [4.541, 6.031, 13.588], [6.311, 0.994, 15.952], [2.418, 0.103, 18.803], [3.063, 6.907, 15.789], [9.081, 2.473, 18.693], [1.553, 0.767, 14.801], [3.778, 1.946, 16.558], [0.158, 7.168, 18.527], [10.073, 2.952, 15.086], [3.066, 5.097, 14.646], [3.314, 2.755, 19.461], [8.263, 1.222, 17.024], [9.515, 4.47, 16.534]]}, "structure_after_r2SCAN": {"cell_angstrom": [10.5, 10.5, 30.0], "elements": "O Si O Si O O Si Si O Si O Si O O O O Si O O O O Si Si O O O Si O O O O O Si O O O O Si O O O O Si O O Si Si Si O O O Si O O Si O O O O O O Si Si O O O O O Si Si Si Si O Hf O O Hf O O O Hf Hf O O O Hf O Hf O Hf O O Hf O O O O Hf O O O O O Hf Hf O O Hf Hf O O Hf Hf O Hf O O Hf O O O O O O O O Hf O Hf O Hf O O O O O O Hf O O O Hf Hf Hf O O Sn O Sn O Y O Sn Sn O O O O O O O O O Sn O Y Sn", "tags": "00111000011111000101011110011001010101110110101111110011011000000000001111222222211212111121222212111111212122222222212111122221112212121111211111111111111111111111111", "positions_angstrom": [[10.264, 2.8, 5.726], [2.263, 7.018, 7.271], [4.282, 3.889, 11.016], [5.322, 9.942, 12.764], [3.675, 6.948, 11.186], [3.798, 2.827, 8.516], [10.419, 5.594, 7.766], [8.931, 3.667, 6.235], [3.517, 6.931, 6.268], [4.667, 7.192, 12.41], [5.845, 1.934, 9.934], [4.383, 2.592, 10.0], [2.862, 5.465, 18.303], [3.394, 1.704, 11.019], [2.628, 7.058, 8.851], [5.298, 7.05, 8.091], [6.586, 6.3, 8.684], [1.586, 8.807, 16.953], [7.691, 7.498, 8.749], [8.672, 6.593, 10.948], [1.378, 5.684, 7.087], [9.034, 1.21, 11.116], [4.315, 7.878, 16.159], [9.155, 2.544, 10.212], [10.48, 0.427, 11.075], [4.754, 1.205, 6.574], [3.985, 2.627, 6.911], [7.857, 0.346, 10.371], [4.337, 8.653, 13.031], [5.816, 10.239, 8.545], [1.142, 0.468, 6.356], [4.689, 0.757, 13.446], [9.658, 3.0, 8.796], [3.604, 3.2, 13.586], [2.437, 2.69, 6.363], [9.944, 4.57, 12.325], [10.167, 6.987, 8.543], [7.224, 6.057, 11.437], [1.649, 5.642, 13.439], [6.715, 9.578, 13.552], [7.506, 3.908, 5.449], [1.618, 8.631, 10.86], [6.289, 0.368, 9.977], [3.308, 9.922, 7.666], [8.642, 1.769, 12.578], [5.055, 7.336, 6.504], [0.482, 9.622, 10.232], [9.05, 7.453, 9.621], [6.441, 5.571, 10.108], [5.525, 10.081, 11.169], [9.576, 8.845, 10.137], [0.956, 4.974, 12.113], [1.452, 8.335, 6.762], [1.031, 9.946, 8.763], [2.267, 7.19, 10.432], [1.727, 3.571, 11.827], [5.306, 8.948, 6.28], [1.225, 6.034, 10.907], [6.253, 7.221, 12.046], [5.923, 6.235, 5.639], [10.247, 4.506, 8.948], [1.723, 9.815, 7.341], [6.281, 4.722, 6.21], [6.855, 5.044, 7.699], [4.933, 3.802, 6.282], [8.547, 2.899, 7.618], [9.44, 5.187, 6.545], [0.447, 2.175, 8.211], [0.943, 2.064, 6.642], [4.836, 10.209, 7.239], [3.219, 3.036, 11.968], [0.272, 1.308, 15.205], [4.234, 7.818, 17.748], [0.627, 9.11, 18.863], [0.735, 6.274, 24.283], [0.73, 8.716, 24.345], [9.485, 2.328, 23.922], [2.481, 6.324, 22.324], [4.23, 6.273, 24.281], [2.482, 1.076, 22.34], [2.481, 7.57, 23.913], [4.368, 3.554, 17.898], [4.521, 4.39, 15.851], [9.481, 9.048, 22.531], [9.459, 10.38, 18.569], [5.984, 2.328, 23.922], [4.179, 0.162, 20.702], [6.079, 1.066, 20.204], [5.9, 9.945, 18.935], [2.622, 6.185, 20.206], [5.978, 6.328, 22.324], [7.712, 9.329, 16.943], [0.734, 4.911, 22.806], [2.482, 3.794, 22.525], [7.733, 8.716, 24.346], [0.732, 3.473, 24.341], [7.721, 10.337, 20.645], [9.482, 7.572, 23.915], [7.667, 2.358, 20.493], [4.235, 9.486, 15.816], [0.75, 5.475, 20.608], [5.836, 4.858, 18.558], [7.824, 3.431, 16.762], [9.507, 6.266, 19.923], [4.232, 10.163, 22.822], [0.718, 10.364, 20.602], [9.485, 6.324, 22.328], [2.49, 0.279, 16.404], [7.733, 10.164, 22.825], [5.984, 3.799, 22.527], [7.733, 1.031, 24.299], [2.483, 2.326, 23.923], [0.732, 10.163, 22.823], [9.486, 3.794, 22.523], [7.736, 4.91, 22.804], [0.736, 1.029, 24.299], [4.23, 8.714, 24.343], [9.534, 1.328, 20.182], [4.233, 1.028, 24.298], [5.936, 2.315, 18.575], [4.207, 5.017, 20.73], [0.781, 1.31, 16.8], [9.122, 5.079, 18.283], [5.983, 9.052, 22.535], [7.736, 3.473, 24.337], [5.983, 1.08, 22.34], [5.981, 7.57, 23.913], [5.801, 7.484, 15.598], [7.819, 9.077, 18.963], [9.513, 8.258, 19.954], [4.232, 4.91, 22.806], [2.481, 9.049, 22.532], [7.769, 5.081, 20.589], [9.483, 1.075, 22.342], [7.274, 7.236, 19.249], [7.73, 6.276, 24.277], [4.519, 7.551, 20.4], [2.27, 1.367, 20.25], [0.66, 2.426, 20.399], [6.634, 3.23, 14.234], [4.232, 3.471, 24.339], [7.625, 3.659, 18.863], [4.018, 9.09, 19.284], [5.919, 6.109, 20.179], [2.192, 8.115, 19.742], [7.298, 4.969, 12.608], [1.723, 6.688, 17.104], [9.474, 0.393, 15.132], [8.633, 3.575, 13.388], [1.009, 5.088, 16.145], [6.452, 5.356, 14.744], [8.654, 5.138, 14.849], [5.114, 2.114, 14.802], [6.43, 9.505, 15.468], [4.576, 5.971, 13.508], [6.409, 0.944, 15.853], [2.508, 0.028, 18.596], [3.123, 6.876, 15.61], [9.193, 2.397, 18.524], [1.681, 0.755, 14.606], [3.842, 1.908, 16.436], [0.224, 7.093, 18.308], [10.134, 2.868, 14.957], [3.095, 5.023, 14.543], [3.331, 2.706, 19.276], [8.437, 1.133, 16.818], [9.625, 4.364, 16.405]]}, "run_times": ["melt and quench of 2 cells with the learned potential PET-MAD, 64 runs (167 atoms): 2,192 to 5,399 s each on 4 vCPUs (AMD EPYC, Intel Xeon).", "r²SCAN relaxation, 127 runs (167 atoms): 117 to 1,279 s each on 16 vCPUs (AMD EPYC, Intel Xeon).", "HSE06 single point, 4 runs (167 atoms): 496 to 995 s each on 16 vCPUs (AMD EPYC, Intel Xeon)."]}